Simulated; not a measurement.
{"formula": "Dy3SnC", "space_group": "Pm-3m", "property": "surface energy and work function", "of": {"face": "(1 1 1)", "termination": "half a plane of C, with Dy3Sn at 1.41 Å beneath it as cut"}, "method": {"name": "r²SCAN on a slab", "program": "our DFT code", "known_error": "In our r²SCAN tests, work functions were 0.2 eV too low on average and up to 0.7 (37 faces of 16 crystals), and five elements' mean surface energies within 21% of measurement; compounds' are untested."}, "notes": ["The surface stress is rough: in our test on one face of a metal, it went from 0.8 to 1.9 N/m with the mesh and the thickness.", "The cut leaves half of one plane on each side, and a face that ends in a whole plane can have very different values.", "The cut breaks 14.6 Dy–Dy (3.44 Å), 14.6 Dy–Sn (3.44 Å) and 7.3 Dy–C (2.44 Å) bonds per nm², for the two new faces together.", "The slab is bare and stoichiometric. A learned potential (PET-OMat) chose its cut and starting positions, from which r²SCAN relaxed it. A reconstruction may have been missed, and no other thickness was tried.", "The values leave out spin–orbit coupling.", "The remaining notes are on the crystal's structure and ground state.", "Dy is calculated as trivalent, with its 4f electrons held in the core, so their moment and levels are left out. Its PAW file is pslibrary's, regenerated with an added f projector that was set by agreement with VASP.", "The ground state's values with spin–orbit coupling are our DFT code's without it, plus the changes that VASP finds in r²SCAN, since our DFT code can't add it with our PAW files that hold 4f electrons in the core."], "structure": {"cell": {"a": 4.87}, "sites": [["Dy", "3c", 0, 0.5, 0.5], ["Sn", "1a", 0, 0, 0], ["C", "1b", 0.5, 0.5, 0.5]], "relaxed_in": "r²SCAN", "starting_structure": "a calculated one from the Materials Project", "slab": {"atoms": 60, "thickness_A": 16.9, "surface_cell": {"a": 6.89, "b": 11.93, "gamma": 90.0}}}, "values": {"surface_energy_J_per_m2": 1.59, "work_function_eV": 3.89, "tensile_surface_stress_averaged_over_directions_N_per_m": 0.9, "outer_atoms_move_out_from_slab_middle_A": {"C": -0.37}}, "ground_state": {"method": "r²SCAN", "program": "our DFT code", "energy_above_hull_meV_per_atom": 0, "magnetic_order_without_4f_moments": "none"}, "notes_on_the_results": {"notes": ["Another cut of this face gives 1.64 J/m², as the mean of its two sides."]}, "run_times": {"this_property": ["The learned potential PET-OMat, first guess at the structure, which DFT may not use (5 atoms): 10 s on 4 vCPUs (AMD EPYC).", "The learned potential PET-OMat, screening and relaxations of candidate slabs, 3 runs (at most 112 atoms): from 31 s (1 face) to 93 s (7 faces) on 16 vCPUs, summing to 2.6 min.", "Our DFT code, r²SCAN relaxation in a fixed cell, 4 runs (cell with vacuum): from 32 s (15 atoms, 64 k-points, 5 steps) to 5.0 min (60 atoms, 24 k-points, 8 steps) on 16 vCPUs (Intel Xeon), summing to 8.7 min.", "Our DFT code, r²SCAN single point, 4 runs: from 26 s (5 atoms, 2,016 k-points) to 3.1 min (15 atoms, 144 k-points, cell with vacuum) on 4 vCPUs (Intel Xeon), summing to 5.0 min.", "Our DFT code, r²SCAN single point, 4 runs: from 36 s (10 atoms, 960 k-points) to 78 s (25 atoms, 96 k-points, cell with vacuum) on 16 vCPUs, summing to 4.2 min.", "Together these used 4.5 vCPU-hours.", "These runs were for 4 cuts of its faces together."]}}